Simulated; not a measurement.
{"material": "amorphous SiO₂/largely crystalline HfO₂ with an oxide layer of 50% Ge and 50% Sr", "family": "dipole layers between amorphous silica and largely crystalline hafnia", "design": {"dopant": "Ge", "codopant": "Sr", "share": 50}, "added_cations_1e14_per_cm2": {"Ge": 3.63, "Sr": 3.63}, "method": "Learned potentials made this structure. NEP89 quenched the two films, and PET-MAD relaxed them, and then, with every mass set to 25 u, melted the middle of the stack at 5000 K, held it at 3200 K for 4.5 ps, cooled it to 1400 K in 9 ps and then to 100 K, and relaxed it. r²SCAN at 500 eV (PAW, Γ point, dipole correction) then relaxed it for up to 12 steps, towards 0.12 eV/Å. Atoms tagged 0 stayed where the potentials put them, and those tagged 2 moved as one body. The undoped stacks' and crystalline oxides' values were calculated beforehand in the DFT code, with the same PAW files. A threshold shift is the vacuum step of a blank, which is the same stack with a layer of HfO₂, less this stack's.", "check_against_measurements": "This method missed its check: for six elements, differences between mean shifts were 0.32 V off, where 0.25 was allowed and predicting no change gives 0.44. That supports a large change's direction, and not its size. The other quantities are unchecked. No measured shift was compared for Ge. Measured with Sr alone, in other stacks: the most negative of five caps of unknown dose (Kirsch et al., Applied Physics Letters, 2008), whose shifts were 0.25 to 0.6 V in size (Sivasubramani et al., VLSI Symposium 2007).", "limits": "There is no silicon channel, gate metal or fixed charge, and the layer was put at the interface by hand. The potentials have no explicit long-range electrostatics. PET-MAD's energies favour large dipoles more than r²SCAN's do, so it probably exaggerates differences between layers. The slab's free faces can set its gap. The melt's height is fixed by an assumed volume for each oxide, which the added thickness mostly repeats.", "note": "This is one small glass. Its step scatters from glass to glass by 0.6 to 1.2 V, depending on the layer, so only the mean of many is a prediction. A state's shares are as the DFT code divides it among the atoms, and another division would give other shares.", "zero_of_the_shifts": "The blank only adds HfO₂ to HfO₂, which should shift nothing, yet its vacuum step lies 0.26 ± 0.05 V from that of the stack with no layer, for an unknown cause. So the zero of these shifts is unsure by about that much, and those from the blank were mostly more negative than the measured ones.", "threshold_shift_of_all_cells_V": {"mean": -0.64, "standard_error": 0.074, "cells": 128, "mean_from_the_stack_with_no_layer": -0.375}, "r2SCAN": {"vacuum_step_hafnia_less_silica_eV": -0.191, "slab_gap_eV": 3.809, "highest_filled_state_shares": {"O": 0.95, "Si": 0.0, "Hf": 0.05, "Sr": 0.0, "Ge": 0.0}, "lowest_empty_state_shares": {"O": 0.65, "Si": 0.09, "Hf": 0.09, "Sr": 0.05, "Ge": 0.11}, "threshold_shift_V": -0.725, "largest_force_left_eV_per_angstrom": 0.116, "dopants": {"Ge": {"effective_coordination_number": 4.1, "oxygen_bond_angstrom": 1.773, "share_of_its_oxygens_on_Si": 0.29, "share_of_its_oxygens_on_Hf": 0.43}, "Sr": {"effective_coordination_number": 5.06, "oxygen_bond_angstrom": 2.497, "share_of_its_oxygens_on_Si": 0.47, "share_of_its_oxygens_on_Hf": 0.33}}, "Si_O_Si_bridges": 43, "oxygens_on_one_Si": 10, "O_O_bonds": 0}, "structure_from_the_learned_potentials": {"cell_angstrom": [10.5, 10.5, 30.0], "elements": "O O O O O O O O O O Si O O Si O Si O Si Si Si O O Si O Si Si O O O O O O O O O Si Si Si Si O O O O Si Si Si Si O O O O O O Si O Si Si Si O Si Si O O O Si O O O O O O O O O Hf O O Hf O O O O Hf Hf O Hf Hf O O O O O O O Hf Hf Hf O O O Hf O O O O Hf O O O O O Hf Hf O O O O Hf O O O Hf Hf O O Hf Hf O O O Hf O Hf O O Hf Hf O Hf O Hf O O O O O Sr Sr Sr O Ge Ge O O O Sr O O O O Ge O Ge O", "tags": "11111101011001100110110011000111111010000000110010101101010001010100000021221212222211112112111112211221111222121222221121212211222221111121221111111111111111111111", "positions_angstrom": [[2.067, 6.236, 10.525], [3.5, 7.889, 11.965], [9.604, 9.755, 11.581], [1.35, 0.341, 10.247], [10.171, 5.37, 11.405], [1.518, 5.928, 13.24], [4.453, 9.65, 7.189], [0.592, 0.173, 13.503], [8.537, 1.467, 6.741], [7.777, 6.749, 10.712], [3.469, 7.03, 10.576], [7.376, 3.233, 5.428], [0.946, 4.693, 7.43], [2.862, 2.982, 12.778], [5.695, 0.346, 11.075], [6.876, 3.673, 9.351], [5.668, 2.308, 6.953], [4.892, 0.841, 12.377], [0.48, 1.685, 9.975], [7.638, 4.477, 6.469], [7.792, 4.349, 10.489], [6.983, 2.098, 9.747], [7.037, 1.801, 6.213], [3.736, 7.984, 9.248], [0.228, 1.737, 13.11], [0.412, 9.533, 10.543], [4.227, 7.091, 6.842], [0.634, 2.072, 7.021], [2.06, 8.692, 7.323], [10.131, 8.329, 14.019], [3.528, 1.653, 12.072], [4.812, 6.076, 10.923], [9.458, 2.145, 14.026], [10.456, 2.067, 11.498], [1.163, 8.662, 11.711], [10.15, 5.696, 7.453], [7.636, 9.02, 17.369], [1.544, 3.213, 7.759], [5.978, 0.838, 9.6], [6.539, 0.26, 5.836], [0.088, 8.867, 9.155], [5.784, 6.479, 8.818], [7.687, 3.846, 7.967], [4.573, 2.698, 8.079], [4.949, 8.436, 12.45], [6.165, 6.891, 10.371], [0.469, 8.68, 7.573], [9.09, 5.178, 6.328], [5.917, 8.34, 11.1], [5.279, 3.87, 8.993], [4.664, 9.906, 13.093], [10.352, 9.984, 6.797], [1.544, 2.518, 13.644], [0.113, 9.247, 12.835], [9.738, 0.863, 8.928], [1.321, 5.393, 11.748], [5.798, 6.813, 7.211], [8.885, 5.564, 10.411], [4.536, 1.378, 9.035], [9.944, 0.983, 7.327], [3.575, 8.362, 7.659], [6.118, 9.099, 16.68], [6.461, 5.6, 6.382], [7.152, 1.961, 15.674], [6.073, 9.755, 7.052], [4.019, 3.621, 13.674], [9.519, 5.755, 8.946], [6.605, 8.215, 6.9], [3.15, 3.108, 7.418], [6.627, 10.364, 8.468], [1.504, 2.949, 9.346], [10.481, 7.232, 7.056], [4.628, 1.411, 22.755], [0.541, 7.239, 17.305], [1.126, 8.132, 24.145], [1.123, 9.386, 22.561], [1.094, 10.498, 18.713], [6.374, 5.547, 23.044], [5.933, 1.654, 13.301], [1.128, 6.66, 22.757], [6.374, 4.173, 24.514], [8.122, 9.388, 22.562], [9.875, 5.549, 23.044], [4.627, 2.88, 24.146], [4.527, 0.058, 18.492], [1.218, 4.048, 20.426], [10.013, 1.483, 19.008], [9.958, 5.38, 20.852], [8.125, 6.663, 22.754], [6.374, 5.228, 20.862], [3.001, 8.638, 16.847], [1.128, 4.134, 22.565], [8.104, 6.541, 15.203], [7.903, 7.581, 18.108], [2.444, 6.845, 18.011], [1.058, 9.299, 20.428], [2.825, 1.256, 19.295], [2.877, 1.733, 24.572], [2.875, 4.174, 24.523], [1.275, 2.535, 18.825], [8.096, 3.826, 20.445], [9.87, 1.734, 24.572], [2.877, 6.984, 24.572], [6.679, 7.804, 20.447], [2.185, 3.989, 11.687], [6.35, 6.394, 19.131], [6.257, 5.114, 17.027], [6.375, 9.424, 24.52], [8.126, 1.416, 22.746], [4.625, 6.662, 22.753], [4.654, 2.586, 16.006], [9.873, 0.298, 23.045], [4.504, 4.128, 17.246], [6.374, 6.982, 24.571], [9.875, 6.984, 24.57], [4.631, 9.387, 22.559], [4.622, 4.135, 22.563], [2.875, 0.298, 23.044], [2.649, 0.058, 20.847], [9.926, 2.869, 20.501], [1.124, 1.411, 22.761], [4.518, 3.917, 20.556], [4.627, 8.132, 24.144], [9.8, 0.125, 20.696], [2.876, 9.425, 24.513], [8.125, 2.882, 24.14], [6.297, 1.26, 19.252], [4.686, 7.507, 18.415], [8.125, 4.14, 22.559], [6.38, 1.731, 24.569], [8.124, 8.132, 24.145], [9.874, 4.176, 24.516], [6.378, 0.295, 23.044], [2.867, 5.187, 20.982], [8.915, 4.097, 15.973], [9.866, 6.44, 19.014], [7.997, 9.183, 20.497], [8.194, 5.234, 18.976], [1.125, 2.884, 24.149], [8.049, 2.254, 18.921], [2.876, 5.546, 23.049], [9.87, 9.425, 24.517], [9.782, 8.109, 20.105], [9.852, 1.489, 16.869], [2.051, 7.827, 19.672], [4.593, 5.16, 18.99], [7.605, 8.658, 14.234], [3.869, 5.949, 14.076], [0.569, 9.666, 16.269], [6.284, 2.754, 20.614], [7.424, 5.068, 15.683], [5.75, 2.72, 14.659], [5.564, 7.558, 13.619], [2.882, 2.677, 20.723], [4.509, 2.562, 18.75], [10.472, 6.093, 15.063], [8.697, 9.37, 16.261], [6.401, 4.359, 14.428], [1.116, 5.338, 18.834], [3.174, 5.426, 16.578], [4.562, 9.034, 17.581], [7.656, 10.128, 18.612], [8.854, 2.318, 15.698], [6.572, 0.165, 20.858]]}, "structure_after_r2SCAN": {"cell_angstrom": [10.5, 10.5, 30.0], "elements": "O O O O O O O O O O Si O O Si O Si O Si Si Si O O Si O Si Si O O O O O O O O O Si Si Si Si O O O O Si Si Si Si O O O O O O Si O Si Si Si O Si Si O O O Si O O O O O O O O O Hf O O Hf O O O O Hf Hf O Hf Hf O O O O O O O Hf Hf Hf O O O Hf O O O O Hf O O O O O Hf Hf O O O O Hf O O O Hf Hf O O Hf Hf O O O Hf O Hf O O Hf Hf O Hf O Hf O O O O O Sr Sr Sr O Ge Ge O O O Sr O O O O Ge O Ge O", "tags": "11111101011001100110110011000111111010000000110010101101010001010100000021221212222211112112111112211221111222121222221121212211222221111121221111111111111111111111", "positions_angstrom": [[1.974, 6.349, 10.498], [3.419, 7.968, 11.922], [9.514, 9.851, 11.482], [1.324, 0.386, 10.245], [10.083, 5.476, 11.414], [1.431, 6.058, 13.206], [4.453, 9.65, 7.189], [0.336, 0.386, 13.476], [8.537, 1.467, 6.741], [7.712, 6.793, 10.682], [3.411, 7.067, 10.57], [7.376, 3.233, 5.428], [0.946, 4.693, 7.43], [2.764, 3.1, 12.66], [5.686, 0.421, 11.095], [6.876, 3.673, 9.351], [5.668, 2.308, 6.953], [4.79, 0.972, 12.325], [0.456, 1.72, 9.959], [7.638, 4.477, 6.469], [7.766, 4.38, 10.482], [6.994, 2.097, 9.718], [7.037, 1.801, 6.213], [3.736, 7.984, 9.248], [0.09, 1.958, 13.057], [0.366, 9.59, 10.529], [4.227, 7.091, 6.842], [0.634, 2.072, 7.021], [2.06, 8.692, 7.323], [9.957, 8.535, 13.986], [3.43, 1.772, 11.956], [4.749, 6.123, 10.921], [9.342, 2.504, 13.915], [10.373, 2.178, 11.423], [1.088, 8.813, 11.78], [10.15, 5.696, 7.453], [7.285, 9.616, 17.162], [1.544, 3.213, 7.759], [5.978, 0.838, 9.6], [6.539, 0.26, 5.836], [0.088, 8.867, 9.155], [5.784, 6.479, 8.818], [7.687, 3.846, 7.967], [4.573, 2.698, 8.079], [4.85, 8.562, 12.406], [6.1, 6.942, 10.371], [0.469, 8.68, 7.573], [9.09, 5.178, 6.328], [5.843, 8.406, 11.068], [5.279, 3.87, 8.993], [4.518, 10.034, 13.019], [10.352, 9.984, 6.797], [1.476, 2.635, 13.56], [-0.033, 9.431, 12.809], [9.738, 0.863, 8.928], [1.222, 5.514, 11.728], [5.798, 6.813, 7.211], [8.827, 5.619, 10.397], [4.536, 1.378, 9.035], [9.944, 0.983, 7.327], [3.575, 8.362, 7.659], [5.769, 9.687, 16.476], [6.461, 5.6, 6.382], [6.923, 2.335, 15.524], [6.073, 9.755, 7.052], [3.932, 3.796, 13.493], [9.519, 5.755, 8.946], [6.605, 8.215, 6.9], [3.15, 3.108, 7.418], [6.627, 10.364, 8.468], [1.504, 2.949, 9.346], [10.481, 7.232, 7.056], [4.298, 2.026, 22.561], [0.256, 7.768, 17.146], [0.796, 8.747, 23.951], [0.794, 10.001, 22.368], [0.788, 11.064, 18.554], [6.045, 6.162, 22.85], [5.757, 1.832, 13.267], [0.798, 7.275, 22.563], [6.044, 4.788, 24.321], [7.792, 10.003, 22.368], [9.546, 6.164, 22.851], [4.298, 3.495, 23.952], [4.19, 0.632, 18.286], [0.898, 4.625, 20.248], [9.698, 2.058, 18.864], [9.637, 5.998, 20.656], [7.796, 7.278, 22.56], [6.056, 5.827, 20.663], [2.669, 9.166, 16.674], [0.799, 4.75, 22.371], [7.975, 6.884, 15.063], [7.544, 8.164, 17.875], [2.172, 7.366, 17.888], [0.744, 9.872, 20.252], [2.496, 1.831, 19.123], [2.548, 2.348, 24.378], [2.546, 4.789, 24.329], [0.948, 3.11, 18.66], [7.766, 4.42, 20.252], [9.541, 2.349, 24.378], [2.548, 7.599, 24.378], [6.389, 8.395, 20.248], [2.058, 4.109, 11.603], [6.042, 6.999, 18.943], [5.938, 5.588, 16.754], [6.045, 10.039, 24.326], [7.796, 2.031, 22.552], [4.296, 7.278, 22.559], [4.456, 3.094, 15.877], [9.544, 0.913, 22.851], [4.2, 4.63, 17.096], [6.045, 7.597, 24.378], [9.546, 7.599, 24.377], [4.302, 10.002, 22.366], [4.293, 4.75, 22.37], [2.546, 0.913, 22.851], [2.327, 0.646, 20.668], [9.594, 3.474, 20.327], [0.795, 2.026, 22.568], [4.193, 4.515, 20.378], [4.298, 8.747, 23.95], [9.483, 0.719, 20.526], [2.546, 10.04, 24.32], [7.796, 3.497, 23.947], [5.982, 1.853, 19.06], [4.372, 8.089, 18.227], [7.796, 4.755, 22.365], [6.05, 2.346, 24.375], [7.795, 8.748, 23.952], [9.544, 4.791, 24.322], [6.048, 0.91, 22.85], [2.547, 5.791, 20.768], [8.665, 4.462, 15.828], [9.553, 7.027, 18.833], [7.682, 9.793, 20.313], [7.878, 5.818, 18.762], [0.796, 3.499, 23.955], [7.736, 2.839, 18.737], [2.547, 6.161, 22.855], [9.541, 10.04, 24.323], [9.457, 8.728, 19.868], [9.605, 1.93, 16.746], [1.725, 8.389, 19.502], [4.292, 5.742, 18.787], [7.468, 8.942, 14.087], [3.749, 6.139, 14.019], [0.267, 10.103, 16.189], [5.965, 3.351, 20.419], [7.189, 5.449, 15.489], [5.533, 3.07, 14.498], [5.462, 7.72, 13.593], [2.561, 3.27, 20.544], [4.187, 3.128, 18.594], [10.358, 6.352, 15.055], [8.349, 9.939, 16.042], [6.251, 4.684, 14.191], [0.798, 5.888, 18.648], [2.835, 5.892, 16.412], [4.225, 9.61, 17.379], [7.33, 10.713, 18.409], [8.612, 2.698, 15.55], [6.255, 0.765, 20.659]]}, "run_times": ["melt and quench of 2 cells with the learned potential PET-MAD, 64 runs (164 atoms): 3,518 to 6,139 s each on 4 vCPUs (AMD EPYC).", "r²SCAN relaxation, 128 runs (164 atoms): 112 to 991 s each on 16 vCPUs (AMD EPYC, Intel Xeon).", "HSE06 single point, 4 runs (164 atoms): 433 to 729 s each on 16 vCPUs (AMD EPYC, Intel Xeon)."]}